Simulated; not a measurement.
{"title": "SiH₃* → SiH₂* + H*, at two bonded surface atoms (Ga–SiH₃ and P–H) on GaP(110)", "sort": "decomposition of an adsorbed fragment", "process": "epitaxy on GaP from the vapour, or its doping, pretreatment or contamination", "equation": "SiH₃* → SiH₂* + H*", "surface": "GaP(110): unreconstructed, and the face of cleavage rather than the usual one of growth. It is clean but for the reacting site. The site is two bonded surface atoms (Ga and P), of which the first bears SiH₃ and the second H. In the equation, * marks a group on the surface.", "series": [{"series": "decomposition of an adsorbed fragment, as the reaction changes (crystal: GaP; face: (110); cover of the other sites: none; site: two bonded surface atoms; other atom's group: H)", "what_changes": "the reaction", "here": "SiH₃* → SiH₂* + H*, at two bonded surface atoms (Ga–SiH₃ and P–H)"}, {"series": "decomposition of an adsorbed fragment, as the crystal changes (reaction: SiH₃* → SiH₂* + H*; face: (110); cover of the other sites: none; site: two bonded surface atoms; other atom's group: H)", "what_changes": "the crystal", "here": "GaP, at two bonded surface atoms (Ga–SiH₃ and P–H)"}], "method": {"slab": "The slab has 5 atomic layers, and was built at the bulk's r²SCAN+rVV10 lattice constants. Its lowest layer is held, as is the underside's ending of H. The top's reconstruction and cover were chosen, and weren't tested against others. For this record DFT relaxed all but the 24 held atoms of the slab's 77 (Ga₃₀SiP₃₀H₁₆), in a periodic cell of 11.53 by 10.87 Å at 90° (1.25 nm²) that is 25 Å high. Any DFT that went into making the slab beforehand, as for its lattice constants, was done in our DFT code, another plane-wave PAW code.", "dft": "Plane-wave PAW DFT in VASP 6.6.1, with a cutoff of 500 eV, a 2×2 mesh of k-points shifted from Γ by 0.5 and 0.5 of a step, Gaussian smearing of 0.02 eV and a dipole correction. The PAW datasets are VASP's Ga_d, H_GW, P_h and Si, whose projectors are applied in real space on slabs. Structures were converged on r²SCAN+rVV10's own forces, to 0.03 eV/Å unless a doubt says otherwise, by our optimiser, in which a learned potential only chooses the next point, or for some of this step's minima by a preconditioned L-BFGS on DFT's forces alone. Each energy is then a single point from a fresh start, with its total moment held at a whole number. Where a closed shell on a slab had orbitals that polarise easily, or a narrow gap, a start with opposed moments was tried too, and a triplet if that won, if the gap was narrow or, in r²SCAN+rVV10, if one atom had filled and empty levels close together. A molecule with a small gap was tried at other total moments. Other methods began from r²SCAN+rVV10's moments, and on a slab kept an open shell's total. The lowest state is given, and that search can miss a lower one. The values in HSE06-D3(BJ), rev-vdW-DF2 and RPBE are such single points on r²SCAN+rVV10's structures, and not those methods' own minima or saddles. RPBE has no dispersion term, so can put a state that dispersion binds, as it does a large adsorbed molecule, far too high. Short launches in RPBE start each run, seed its spins, and print the charges of r²SCAN+rVV10's orbitals, which they then hold still. Their energies and forces, of which VASP can warn, aren't used.", "search": "Paths were searched with the potential PET-MAD (PET-MAD-S 1.6, learned from r²SCAN without spin), with D3(BJ) added. From 17 choices of reacting atoms it relaxed 97 poses with the bonds half made, tried to climb from 17 of them to saddles, and drove the bonds from 10 other starts, and found 22 paths, repeats included. The choices were of these sorts: the group's H moves to a surface P atom that is bonded to its site, and its Si atom bonds to a surface P atom that is bonded to its site; the group's H moves to a surface P atom that is bonded to its site, and its Si atom bonds to a surface P atom that is three or more bonds from its site; the group's H moves to a surface P atom that is bonded to its site, and its Si atom bonds to a surface Ga atom that is two bonds from its site; the group's H moves to a surface P atom that is three or more bonds from its site, and its Si atom bonds to a surface P atom that is bonded to its site; the group's H moves to a surface P atom that is three or more bonds from its site, and its Si atom bonds to a surface P atom that is three or more bonds from its site; the group's H moves to a surface P atom that is three or more bonds from its site, and its Si atom bonds to a surface Ga atom that is two bonds from its site; the group's H moves to a surface Ga atom that is two bonds from its site, and its Si atom bonds to a surface P atom that is bonded to its site; the group's H moves to a surface Ga atom that is two bonds from its site, and its Si atom bonds to a surface P atom that is three or more bonds from its site. 5 of the lowest paths were then tried in DFT. The record gives one that runs downhill from the gas if there is one, and otherwise the lowest, preferring those without side reactions. Each saddle has a negative curvature in DFT, and was followed down on both sides. A lower path, or another reaction altogether, may exist.", "zero_point_terms": "They are harmonic, from the vibrations of 14 atoms at and around the reacting bonds, with all the others held. Each is for r²SCAN+rVV10's own states, and needn't suit a method whose value is between others. DFT's are from central differences of 0.03 Å, which soften the turning of an X–H, so that a free H₂'s or HF's reads up to about 200i cm⁻¹. "}, "known_errors": ["This sort of step missed our check against measurements. Against a barrier that we estimated from the measured lifetime of SiH₃ on Si(001) and an assumed prefactor, with zero-point terms added and the lowest of our mechanisms, r²SCAN+rVV10 was 0.34 eV too low (36% of its size). On the same structures the error was 0.34 eV (37%) in HSE06-D3(BJ), 0.53 eV (56%) in rev-vdW-DF2, 0.40 eV (43%) in RPBE. These checks, and any counts of repeated searches, are from calculations in our DFT code, another code. On our DFT code's structures for 81 cases, VASP's barriers and energies differed from that code's by a mean 0.016 eV in r²SCAN+rVV10 (1.4% of their mean size), by 0.009 eV or less in HSE06-D3(BJ) and RPBE (under 1%), and by 0.031 eV in rev-vdW-DF2 (3%). In the 38 quickest of 64 cases that were repeated whole, r²SCAN+rVV10's values differed by a median 0.013 eV (1%). But three of those searches ended with another path or site, and had values up to fourfold, or 1.5 eV, apart.", "In 94 random steps of this kind, a second search with two to four times the tries found a path more than 0.1 eV lower, or one with no barrier, in 6, where barriers averaged 1.0 eV. Six slower ones hadn't ended, and neither search can find a mechanism that wasn't among its routes.", "In our DFT code, a finer k-mesh moved barriers and reaction energies by under 0.01 eV on average (under 1%), and by 0.17 eV at most.", "Energies are electronic ones, extrapolated to no smearing, with no zero-point, thermal or entropy terms and no spin–orbit coupling. They hold for this slab and coverage, and the slab's size wasn't varied for this case."], "reacting_bonds": {"site_and_mechanism": "the group's H moves to a surface Ga atom that is two bonds from its site, and its Si atom bonds to a surface P atom that is three or more bonds from its site", "bonds_to_form": ["H75–Ga4", "Si74–P8"], "bonds_to_break": ["Si74–H75"]}, "outcome": "One saddle was found on the path.", "values": [{"quantity": "barrier", "definition": "The energy of the saddle less that of the surface before the step.", "eV": {"r²SCAN+rVV10": 0.85, "HSE06-D3(BJ)": 0.87, "rev-vdW-DF2": 0.76, "RPBE": 0.93}, "agreement": "The slab's 3 methods with dispersion span 0.11 eV, or 13% of r²SCAN+rVV10's value.", "zero_point_term_to_add_eV": {"r²SCAN+rVV10": -0.05}}, {"quantity": "reverse barrier", "definition": "The energy of the saddle less that of the path's end.", "eV": {"r²SCAN+rVV10": 0.9, "HSE06-D3(BJ)": 0.94, "rev-vdW-DF2": 0.83, "RPBE": 0.81}, "agreement": "The slab's 3 methods with dispersion span 0.11 eV, or 12% of r²SCAN+rVV10's value.", "zero_point_term_to_add_eV": {"r²SCAN+rVV10": -0.05}}, {"quantity": "reaction energy", "definition": "The energy of the path's end less that of the surface before the step. It's negative where the step releases energy. The product is the minimum in which this path ends, and may not be the lowest.", "eV": {"r²SCAN+rVV10": -0.04, "HSE06-D3(BJ)": -0.07, "rev-vdW-DF2": -0.07, "RPBE": 0.12}, "agreement": "The slab's 3 methods with dispersion agree on the sign, and span 0.03 eV. RPBE, without dispersion, has the opposite sign to r²SCAN+rVV10.", "zero_point_term_to_add_eV": {"r²SCAN+rVV10": 0.0}}, {"quantity": "reaction energy to the lowest product found", "definition": "The same equation's energy, to the lowest product found, which DFT relaxed from a like state that this or another case had reached on the same face. This case's series take this value. Its route or site, before it relaxed: as the same step's on GaAs(110), with this crystal's elements put in. In it Si74 is bonded to H77, H76, P9 and Ga5; H75 is bonded to Ga11.", "eV": {"r²SCAN+rVV10": -0.27, "HSE06-D3(BJ)": -0.29, "rev-vdW-DF2": -0.27, "RPBE": -0.11}, "agreement": "The slab's 3 methods with dispersion agree on the sign, and span 0.02 eV, or 7% of r²SCAN+rVV10's value. RPBE, without dispersion, has the same sign as r²SCAN+rVV10."}], "rate_constants": {"about": "log₁₀ of rates in s⁻¹ over one saddle at one site, by harmonic transition-state theory. Each takes its method's energies, and r²SCAN+rVV10's quantum vibrations of the atoms that the zero-point terms cover, with those under 50 cm⁻¹ raised to that. The spread is that of the methods with dispersion. It isn't the whole error, since tunnelling, other paths, anharmonic motion and the other atoms' entropy are left out. None is given where a barrier is too low for the theory, or from a molecule that the method binds by under 3kT. They haven't been checked against measurements, and aren't rates of growth or etching.", "tables": [{"of": "From the surface before the step over the saddle.", "rates": [{"celsius": 400, "log10_per_second": {"r²SCAN+rVV10": 5.3, "HSE06-D3(BJ)": 5.2, "rev-vdW-DF2": 6.0, "RPBE": 4.7}, "spread_in_decades": 0.8}, {"celsius": 550, "log10_per_second": {"r²SCAN+rVV10": 6.4, "HSE06-D3(BJ)": 6.3, "rev-vdW-DF2": 7.0, "RPBE": 5.9}, "spread_in_decades": 0.7}, {"celsius": 700, "log10_per_second": {"r²SCAN+rVV10": 7.2, "HSE06-D3(BJ)": 7.1, "rev-vdW-DF2": 7.6, "RPBE": 6.8}, "spread_in_decades": 0.5}]}, {"of": "Backwards from the path's end over the saddle.", "rates": [{"celsius": 400, "log10_per_second": {"r²SCAN+rVV10": 6.4, "HSE06-D3(BJ)": 6.0, "rev-vdW-DF2": 6.9, "RPBE": 7.0}, "spread_in_decades": 0.9}, {"celsius": 550, "log10_per_second": {"r²SCAN+rVV10": 7.5, "HSE06-D3(BJ)": 7.2, "rev-vdW-DF2": 7.9, "RPBE": 8.0}, "spread_in_decades": 0.7}, {"celsius": 700, "log10_per_second": {"r²SCAN+rVV10": 8.3, "HSE06-D3(BJ)": 8.1, "rev-vdW-DF2": 8.7, "RPBE": 8.8}, "spread_in_decades": 0.6}]}]}, "notes": ["HSE06-D3(BJ)'s exact exchange is on VASP's coarser grid (PRECFOCK = Fast). "], "states": {"about": "All of these are r²SCAN+rVV10's, unless a key names another method. An atom's number is its place in the cell, and a bonded neighbour is any atom within about 1.3 times the sum of the covalent radii, which at a saddle can be a mere contact. Energies count from the surface before the step, with any arriving gas far away. An imaginary wavenumber is from DFT's curvature along a direction that the optimiser's model gave, so its size is roughly a lower limit. Stiff vibrations are the harmonic ones above 1300 cm⁻¹, of the atoms around the reacting bonds alone. A slab's gap and edges are those of the whole thin slab at its k-points, surface states and underside included, so they aren't the material's own. Those points omit Γ, so they can overstate even the slab's gap, and serve only to compare states. The dipole is the whole cell's, and is positive where its positive end is on top. Bader's charges are from VASP's smooth valence density, in basins that critic2 found, and in tests lay up to 0.23 e from those of our DFT code (about 6% of Si's, and 10% of H's). ", "in_order": [{"state": "the surface before the step", "is": "a minimum", "energy_eV": 0.0, "lengths_Å": {"H75–Ga4": 4.44, "Si74–P8": 4.09, "Si74–H75": 1.48}, "stiff_vibrations_per_cm": [2175, 2205, 2217, 2393], "bonded_neighbours_Å": {"Ga4": "P1 2.27, P16 2.29, P2 2.33", "P8": "Ga10 2.31, Ga11 2.31, Ga20 2.37", "Si74": "H77 1.48, H75 1.48, H76 1.49, Ga5 2.39", "H75": "Si74 1.48"}, "bader_charges_e": {"Ga4": 0.81, "P8": -0.76, "Si74": 1.88, "H75": -0.64}, "gap_eV": {"r²SCAN+rVV10": 1.91, "HSE06-D3(BJ)": 2.39}, "band_edges_from_the_vacuum_eV": {"r²SCAN+rVV10": {"highest_filled": -5.78, "lowest_empty": -3.87}, "HSE06-D3(BJ)": {"highest_filled": -6.05, "lowest_empty": -3.65}}, "dipole_e_Å": -0.25}, {"state": "the path's start", "is": "a minimum", "energy_eV": -0.02, "lengths_Å": {"H75–Ga4": 3.73, "Si74–P8": 3.82, "Si74–H75": 1.49}}, {"state": "the saddle", "is": "a saddle", "energy_eV": 0.85, "lengths_Å": {"H75–Ga4": 1.76, "Si74–P8": 2.75, "Si74–H75": 1.86}, "angles_deg": {"Si74–H75–Ga4": 143, "H75–Si74–P8": 77}, "imaginary_wavenumber_per_cm": 352, "stiff_vibrations_per_cm": [2118, 2128, 2396], "bonded_neighbours_Å": {"Ga4": "H75 1.76, P16 2.33, P2 2.36, P1 2.37", "P8": "Ga11 2.34, Ga10 2.34, Ga20 2.40, Si74 2.75", "Si74": "H77 1.49, H76 1.50, H75 1.86, Ga5 2.47, P8 2.75", "H75": "Ga4 1.76, Si74 1.86"}, "bader_charges_e": {"Ga4": 0.87, "P8": -0.82, "Si74": 1.57, "H75": -0.46}, "gap_eV": {"r²SCAN+rVV10": 1.85, "HSE06-D3(BJ)": 2.33}, "dipole_e_Å": -0.14}, {"state": "the path's end", "is": "a minimum", "energy_eV": -0.04, "lengths_Å": {"H75–Ga4": 1.55, "Si74–P8": 2.36, "Si74–H75": 3.28}, "stiff_vibrations_per_cm": [1956, 2187, 2211, 2389], "bonded_neighbours_Å": {"Ga4": "H75 1.55, P1 2.34, P16 2.39, P2 2.40", "P8": "Ga11 2.34, Ga10 2.41, Ga20 2.42, Si74 2.36", "Si74": "H76 1.48, H77 1.49, P8 2.36, Ga5 2.52", "H75": "Ga4 1.55"}, "bader_charges_e": {"Ga4": 0.9, "P8": -1.04, "Si74": 1.6, "H75": -0.34}, "gap_eV": {"r²SCAN+rVV10": 1.88, "HSE06-D3(BJ)": 2.37}, "dipole_e_Å": -0.11}]}, "structures": {"about": "Positions in Å of the reacting groups and the atoms that hold them, with the vacuum along +z. The slab is periodic in its plane, so two bonded atoms may be printed a cell apart. The minima and saddles are r²SCAN+rVV10's.", "the path's start": "P1 -0.02 1.12 15.19; P2 3.88 1.36 14.82; Ga4 1.78 2.34 14.55; Ga5 5.91 2.71 15.10; P8 3.85 6.59 15.16; Ga10 1.92 7.69 14.54; Ga11 5.78 7.71 14.56; P16 1.92 4.05 13.02; Ga20 3.89 5.38 13.11; Si74 5.33 3.71 17.20; H75 3.85 3.87 17.26; H76 5.71 2.73 18.25; H77 5.97 5.02 17.52", "the saddle": "P1 0.06 1.29 15.25; P2 3.87 1.29 14.77; Ga4 1.95 2.66 14.85; Ga5 5.74 2.77 15.00; P8 3.85 6.47 15.07; Ga10 1.88 7.62 14.57; Ga11 5.82 7.64 14.57; P16 1.93 4.03 12.96; Ga20 3.86 5.35 12.95; Si74 4.48 4.23 16.54; H75 2.80 3.82 15.87; H76 3.92 3.50 17.72; H77 5.27 5.31 17.23", "the path's end": "P1 -0.07 1.13 15.18; P2 3.77 1.45 14.87; Ga4 1.70 2.65 15.04; Ga5 5.70 2.89 15.00; P8 4.01 6.52 14.99; Ga10 1.89 7.62 14.62; Ga11 5.96 7.72 14.51; P16 1.91 3.97 13.05; Ga20 3.85 5.30 12.91; Si74 4.81 4.79 16.39; H75 1.75 3.62 16.25; H76 3.65 4.43 17.24; H77 5.76 5.56 17.25"}, "run_times": ["relaxations with the learned potential PET-MAD and D3(BJ) (77 atoms): 34 s on 8 vCPUs (AMD EPYC).", "search for the step's paths with the learned potential PET-MAD and D3(BJ) (77 atoms): 1,848 s on 16 vCPUs (AMD EPYC).", "r²SCAN+rVV10 relaxation in VASP, with the learned potential PET-MAD choosing the steps, 3 runs (77 atoms): 756 to 817 s each on 32 vCPUs (Intel Xeon).", "r²SCAN+rVV10 single point in VASP, after a rough start in RPBE, 7 runs (77 atoms): 405 to 630 s each on 32 vCPUs (AMD EPYC, Intel Xeon).", "r²SCAN+rVV10 search for saddles and their ends in VASP, with the learned potential PET-MAD choosing the steps (77 atoms): 18,733 s on 32 vCPUs (Intel Xeon).", "r²SCAN+rVV10 relaxation in VASP, by a preconditioned L-BFGS (77 atoms): 1,093 s on 32 vCPUs (AMD EPYC).", "rev-vdW-DF2 single point in VASP, after a rough start in RPBE, 4 runs (77 atoms): 193 to 389 s each on 32 vCPUs (AMD EPYC, Intel Xeon).", "RPBE single point in VASP, after a rough start in RPBE, 4 runs (77 atoms): 188 to 359 s each on 32 vCPUs (AMD EPYC, Intel Xeon).", "HSE06-D3(BJ) single point in VASP, after a rough start in RPBE, 4 runs (77 atoms): 1,806 to 2,789 s each on 32 vCPUs (AMD EPYC).", "r²SCAN+rVV10 force constants by finite differences in VASP, 3 runs (77 atoms): 11,819 to 14,051 s each on 32 vCPUs (AMD EPYC, Intel Xeon).", "search for the lowest product with the learned potential PET-MAD and D3(BJ) (77 atoms): 237 s on 16 vCPUs (AMD EPYC)."]}